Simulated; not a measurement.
{"formula": "Bi4O3(BO3)2", "space_group": "P2_1/c", "property": "refractive index and optical absorption", "method": {"name": "r²SCAN with spin–orbit coupling, by independent particles, with the shift that would give HSE06's gap without the coupling, and without excitons, local fields or phonons", "program": "dft", "known_error": "In our tests it missed 15 measured gaps of compounds of Tl, Pb or Bi by 0.4 eV on average, mostly too low, and eight refractive indices were 4% too high."}, "notes": ["Each transition is smeared by 0.1 eV, which limits how well an onset is placed.", "The remaining notes are on the crystal's structure and ground state.", "With spin–orbit coupling a gap in r²SCAN is usually too narrow, so it needn't be nearer the real one than the gap without."], "caution": "The crystal's structure or ground state is in some doubt; see the notes after the results.", "structure": {"cell": {"a": 11.14, "b": 6.635, "c": 11.083, "beta": 90.89}, "sites": [["Bi", "4e", 0.0036, 0.0769, 0.1585], ["Bi", "4e", 0.1565, 0.5639, 0.0199], ["Bi", "4e", 0.3053, 0.0489, 0.9908], ["Bi", "4e", 0.492, 0.0167, 0.3467], ["B", "4e", 0.2518, 0.2346, 0.7661], ["B", "4e", 0.2754, 0.7423, 0.2453], ["O", "4e", -0.0003, 0.6036, 0.8946], ["O", "4e", 0.1165, 0.5996, 0.5041], ["O", "4e", 0.1595, 0.678, 0.2206], ["O", "4e", 0.1783, 0.2299, 0.8665], ["O", "4e", 0.2123, 0.1847, 0.1586], ["O", "4e", 0.3127, 0.7119, 0.8604], ["O", "4e", 0.3524, 0.7449, 0.6481], ["O", "4e", 0.3645, 0.1568, 0.7828], ["O", "4e", 0.421, 0.1547, 0.5135]], "relaxed_in": "r²SCAN", "starting_structure": "a measured one from the Crystallography Open Database"}, "values": {"refractive_index_at_long_wavelengths": 2.26, "electronic_permittivity": 5.11, "refractive_index_at_589_nm": 2.36, "refractive_index_at_589_nm_by_polarisation": {"along b": 2.33, "at 40° from c": 2.36, "at 41° from a": 2.37}, "birefringence_at_long_wavelengths": 0.034, "birefringence_at_589_nm": 0.036, "abbe_number": 18, "onset_of_direct_absorption_at_1_per_μm_eV": 3.73, "onset_above_band_gap_eV": 0.18, "onset_of_direct_absorption_at_10_per_μm_eV": 4.04, "direct_absorption_at_589_nm_per_μm": 0, "efficiency_of_an_ideal_solar_cell_0.5_μm_thick_by_direct_absorption_percent": 0.6}, "ground_state": {"method": "r²SCAN", "program": "dft", "energy_above_hull_meV_per_atom": 0, "magnetic_order": "none"}, "notes_on_the_results": {"notes": ["Every transition is moved up by 0.72 eV, which without the coupling would make the least direct gap 4.00 eV, as in HSE06. The coupling narrows r²SCAN's least direct gap by 0.46 eV, to 2.82 eV, which the shift makes 3.54 eV. It narrows r²SCAN's band gap by 0.46 eV, and the same change turns the 4.00 eV in HSE06 into 3.54 eV.", "Some polarisation reaches 1 per μm at 3.69 eV, and at 3.81 eV all of them do, a spread of 0.12 eV. The first polarisation lies along b and the last at 41° from a, 90° apart.", "Up to 11 eV, the mean ε₂, smoothed, has peaks of 6.4 at 5.4 eV and 5.7 at 8.1 eV.", "Without the coupling, by the same functional and shift, absorption would reach 1 per μm at 4.24 eV, which is 0.24 eV above its band gap of 4.00 eV; the spread between polarisations would be 0.14 eV; the index at 589 nm would be 2.27; the Abbe number would be 23.5; a film's efficiency would be 0.0%.", "The remaining notes are on the crystal's structure and ground state.", "The ground state's band edges weren't searched for again with spin–orbit coupling, so its gap with that may be too wide.", "Without spin–orbit coupling, a wide gap in r²SCAN of an oxide of Bi is typically within about 10% of the measured edge of absorption."]}, "run_times": {"this_property": ["r²SCAN single point (60 atoms, 12 k-points): 14 s on 16 vCPUs (AMD EPYC).", "HSE06 single point with band energies (60 atoms, 12 k-points, bands at 6 k-points): 1.7 min on 32 vCPUs (AMD EPYC).", "r²SCAN+SOC single point with band energies (60 atoms, 12 k-points, with a search for the band edges over many further k-points): 74 s on 16 vCPUs (AMD EPYC).", "r²SCAN+SOC single point with independent-particle optics (60 atoms, 18 k-points, 144-point k-mesh for the optics, 352 empty bands): 2.3 h on 32 vCPUs (AMD EPYC).", "r²SCAN single point with independent-particle optics, 2 runs (60 atoms, 176 empty bands): 8.7 min (18 k-points, 144-point k-mesh for the optics) and 23 min (24 k-points) on 16 vCPUs (AMD EPYC).", "Together these used 83 vCPU-hours."]}}